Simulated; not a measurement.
{"formula": "Y(SeO3)F", "space_group": "P2_1/m", "property": "Seebeck coefficient against doping and temperature", "of": {"carriers": "holes"}, "method": {"name": "Boltzmann equation at a constant relaxation time, on r²SCAN's bands with spin–orbit coupling", "program": "The DFT code and BoltzTraP2 26.3.1"}, "notes": ["BoltzTraP2 interpolated the bands from 220 k-points that symmetry leaves distinct, and misses further points near the edges by about 1 meV.", "Each mass is that of one parabolic band with as many holes and the same conductivity or Seebeck coefficient.", "The values without an axis are for grains of all orientations side by side. In so low a symmetry the axes are the conductivity's principal ones, which are found anew at each doping and temperature.", "While one sign of carrier conducts, the coefficient depends on how the relaxation time changes with energy, and not on its length. The second set of values has scattering in proportion to the density of states, which in doped crystals missed measurements by more, nearly always falling short, and sometimes had the wrong sign.", "Doping only moves the Fermi level in the static crystal's bands, which is crude at 10²¹ per cm³. Phonon drag and polarons are left out, and whether the crystal can be so doped or so heated isn't calculated.", "The remaining notes are on the crystal's structure and ground state.", "A real form can lie above another if it is made at high pressure or temperature. DFT can also misrank two forms, as r²SCAN puts rutile above anatase, and hcp Co above bcc.", "The gap in r²SCAN is typically 20 to 30% too narrow, by our tests."], "caution": "Some of these results are doubtful; see the notes after them.", "structure": {"cell": {"a": 4.387, "b": 7.013, "c": 6.562, "beta": 95.62}, "sites": [["Y", "2e", 0.0397, 0.25, 0.1326], ["Se", "2e", 0.8175, 0.25, 0.6486], ["O", "2e", 0.0777, 0.25, 0.4796], ["O", "4f", 0.0564, 0.574, 0.1806], ["F", "2e", 0.5392, 0.25, 0.1412]], "relaxed_in": "r²SCAN", "starting_structure": "a calculated one from the Materials Project"}, "values": {"net_doping_per_cm3": [1e+18, 1e+19, 1e+20, 1e+21], "seebeck_coefficient_microvolt_per_K": {"300 K": [675, 477, 281, 108], "600 K": [753, 555, 357, 166], "900 K": [790, 591, 393, 196]}, "seebeck_coefficient_with_scattering_by_density_of_states_microvolt_per_K": {"300 K": [636, 438, 243, 78], "600 K": [723, 524, 328, 148], "900 K": [774, 576, 379, 190]}, "seebeck_coefficient_by_axis_microvolt_per_K": {"best conducting": {"300 K": [678, 480, 284, 113], "600 K": [760, 561, 364, 172], "900 K": [796, 598, 400, 202]}, "second": {"300 K": [659, 461, 264, 76], "600 K": [716, 518, 319, 122], "900 K": [747, 549, 350, 152]}, "third": {"300 K": [685, 487, 290, 111], "600 K": [748, 550, 351, 152], "900 K": [771, 573, 374, 172]}}, "conductivity_over_relaxation_time_1e18_per_ohm_m_s": {"300 K": [0.012, 0.12, 1.2, 12], "600 K": [0.011, 0.11, 1.1, 11], "900 K": [0.011, 0.11, 1.1, 10]}, "conductivity_over_relaxation_time_by_axis_1e18_per_ohm_m_s": {"best conducting": {"300 K": [0.028, 0.28, 2.8, 28], "600 K": [0.028, 0.28, 2.8, 27], "900 K": [0.027, 0.27, 2.7, 27]}, "second": {"300 K": [0.006, 0.06, 0.59, 4.8], "600 K": [0.0045, 0.045, 0.44, 3.7], "900 K": [0.0035, 0.035, 0.35, 3.0]}, "third": {"300 K": [0.0019, 0.019, 0.19, 2.0], "600 K": [0.0018, 0.018, 0.18, 1.8], "900 K": [0.0016, 0.016, 0.16, 1.5]}}, "fermi_level_below_the_valence_band_top_eV": {"300 K": [-0.14, -0.08, -0.02, 0.08], "600 K": [-0.34, -0.22, -0.09, 0.05], "900 K": [-0.55, -0.37, -0.19, 0.02]}, "conductivity_mass_in_electron_masses": {"300 K": [2.3, 2.3, 2.3, 2.4], "600 K": [2.5, 2.5, 2.5, 2.6], "900 K": [2.6, 2.6, 2.6, 2.7]}, "seebeck_mass_in_electron_masses": {"300 K": [4.1, 4.1, 4.1, 3.9], "600 K": [3.7, 3.7, 3.7, 3.5], "900 K": [3.3, 3.3, 3.3, 3.1]}, "highest_power_factor_over_relaxation_time_1e10_W_per_m_K2_s": {"300 K": 14, "600 K": 30, "900 K": 40}, "doping_at_that_power_factor_per_cm3": {"300 K": 6e+20, "600 K": 1e+21, "900 K": 1e+21}, "seebeck_coefficient_at_that_power_factor_microvolt_per_K": {"300 K": 143, "600 K": 166, "900 K": 196}, "gap_of_these_bands_eV": 4.45}, "ground_state": {"method": "r²SCAN", "program": "dft", "energy_above_hull_meV_per_atom": 11, "magnetic_order": "none"}, "notes_on_the_results": {"notes": ["The bands have a gap of 4.45 eV, against a gap of 4.46 eV without spin–orbit coupling.", "Within 0.3 eV of their top, the valence bands have maxima at the zone-boundary point k = (0.5, 0, 0) (one valley) and at the zone-boundary point k = (0.5, 0.5, 0) (one valley, 0.04 eV lower). Here k is in the reciprocal axes of the conventional cell. Valleys with a barrier of under 15 meV between them count as one.", "The highest power factor is sought among the dopings of 10¹⁷ to 10²¹ per cm³ that give the coefficient the carriers' own sign, and leave the Fermi level within 0.5 eV of the gap. At 600 and 900 K it is still rising at one of those limits.", "The remaining notes are on the crystal's structure and ground state.", "Another structure of this formula, one from the Materials Project in space group P2_1/c, lies 7 meV per atom below the crystal."], "on_the_method": {"known_error": "In our only tests with gaps over 1 eV in r²SCAN, on three oxides and TiCoSb, whose gaps reach 2.2 eV, it fell short of all 14 measured coefficients, typically by a third."}}, "run_times": {"this_property": ["r²SCAN+SOC single point with band energies, 2 runs (12 atoms, 48 k-points): 18 s (bands at 66 k-points) and 31 s (bands at 194 k-points) on 16 vCPUs (AMD EPYC).", "BoltzTraP2, band interpolation and Boltzmann transport (12 atoms, 8 bands, 220 irreducible k-points): 6 s on 4 vCPUs (AMD EPYC).", "BoltzTraP2, band interpolation and search for valleys (12 atoms, 8 bands, 220 irreducible k-points): 3 s on 4 vCPUs (AMD EPYC).", "Together these used 14 vCPU-minutes."]}}